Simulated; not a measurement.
{"formula": "HgZn(AsO4)(OH)", "space_group": "Pnma", "property": "effective masses", "method": {"name": "r²SCAN without spin–orbit coupling or phonons, as the bare bands' conductivity masses, averaged over each edge's carriers at 300 K", "program": "The DFT code and BoltzTraP2 26.3.1", "known_error": "We have no test on bands as narrow as its holes', whose masses depend strongly on the functional, and whose real carriers often hop as small polarons, while in our tests the electrons' masses of 12 semiconductors were 8% off HSE06's."}, "notes": ["A carrier's mass is the harmonic mean over directions.", "The distance to the next band is the least at one k-point, among the states within 0.1 eV of the edge.", "Spin–orbit coupling on its heavy atoms can change the masses markedly.", "Coordinates of k are in the reciprocal axes of the conventional cell.", "The remaining notes are on the crystal's structure and ground state.", "The gap of an oxide of Zn, Cd, In or tetravalent Sn in r²SCAN is often half the real one."], "caution": "Some of these results are doubtful; see the notes after them.", "structure": {"cell": {"a": 7.713, "b": 6.267, "c": 8.679}, "sites": [["Hg", "4c", 0.1075, 0.25, 0.3302], ["Zn", "4a", 0, 0, 0], ["H", "4c", 0.2583, 0.25, 0.0519], ["As", "4c", 0.15, 0.25, 0.6858], ["O", "4c", 0.1386, 0.25, 0.0874], ["O", "4c", 0.3351, 0.25, 0.5788], ["O", "4c", 0.4888, 0.25, 0.9517], ["O", "8d", 0.136, 0.024, 0.7913]], "relaxed_in": "r²SCAN", "starting_structure": "a measured one from the Crystallography Open Database"}, "values": {"electron_mass_mₑ": 0.39, "electron_masses_by_direction_mₑ": {"along c": 0.3, "along a": 0.45, "along b": 0.48}, "electron_density_of_states_mass_mₑ": 0.4, "effective_density_of_conduction_states_at_300_K_per_cm3": 6.3e+18, "conduction_bottom_at": "Γ", "distance_to_the_next_conduction_band_eV": 1.96, "hole_mass_mₑ": 3.2, "hole_masses_by_direction_mₑ": {"along c": 2.4, "along a": 3.4, "along b": 4.5}, "hole_density_of_states_mass_mₑ": 3.0, "effective_density_of_valence_states_at_300_K_per_cm3": 1.3e+20, "valence_top_at": "Γ", "distance_to_the_next_valence_band_eV": 0.0}, "ground_state": {"method": "r²SCAN", "program": "dft", "energy_above_hull_meV_per_atom": 0, "magnetic_order": "none"}, "notes_on_the_results": {"notes": ["HSE06 puts the valence top near k = (0, 0.25, 0), so the holes' masses may differ from these."]}, "run_times": {"this_property": ["r²SCAN single point with band energies, 6 runs (36 atoms, 24 k-points): from 8 s (bands at 30 k-points) to 52 s (bands at 320 k-points) on 16 vCPUs (AMD EPYC), summing to 3.2 min.", "BoltzTraP2, band interpolation and Boltzmann transport (36 atoms, 9 bands, 518 irreducible k-points): 14 s on 4 vCPUs (AMD EPYC).", "Together these used 52 vCPU-minutes."]}}